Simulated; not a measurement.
{"formula": "Ag2GaBi", "space_group": "R-3m", "property": "electric field gradients and quadrupole couplings", "method": {"name": "r²SCAN", "program": "dft", "known_error": "In our tests on 74 crystals, 83 quadrupole couplings of various elements lay typically 10% from the measured ones, and within 25% four times in five, though small ones can be far off."}, "notes": ["The gradients are for atoms at rest. Vzz is the tensor's principal value of largest size. A coupling is the size of eQVzz/h, for the isotope's tabulated quadrupole moment Q (Stone, IAEA, INDC(NDS)-0833, 2021, and for Bi arXiv:2503.19488). The gradients are calculated with harder PAW data than usual, which can change the gradients at elements other than Bi by about a tenth.", "Spin–orbit coupling is left out, which can move the gradients at and beside Bi. In our tests it moved some heavy elements' by next to nothing, and Bi's in Bi₂Se₃ by over half."], "caution": "Some of these results are doubtful; see the notes after them.", "values": {"sites": {"Ag": {"Vzz_1e21_V_per_m2": 3.04, "asymmetry": 0.0}, "Ga": {"Vzz_1e21_V_per_m2": 11.8, "asymmetry": 0.0, "isotope": "69Ga", "quadrupole_coupling_size_MHz": 48.6, "highest_NQR_line_MHz": 24.3}, "Bi": {"Vzz_1e21_V_per_m2": 36.9, "asymmetry": 0.0, "Vzz_axis": "along c (towards a neighbouring Ag)", "isotope": "209Bi", "quadrupole_coupling_size_MHz": 376, "highest_NQR_line_MHz": 62.7}}}, "structure": {"cell": {"a": 4.476, "c": 14.992}, "sites": [["Ag", "6c", 0, 0, 0.2823], ["Ga", "3a", 0, 0, 0], ["Bi", "3b", 0, 0, 0.5]], "relaxed_in": "r²SCAN", "starting_structure": "a calculated one from the Alexandria database"}, "ground_state": {"method": "r²SCAN", "program": "dft", "energy_above_hull_meV_per_atom": 152, "magnetic_order": "none"}, "notes_on_the_results": {"notes": ["By Löwdin's projections, Bi's p orbital along the axis of Vzz holds 0.98 electrons, and the two across it 1.15 each on average. These counts move charge from anions to cations, so they compare only between sites with like neighbours, and to about 0.03 electron. In our tests an imbalance of under 0.2 electron followed the gradient poorly.", "At Ag and Ga, a coarser mesh of k-points may change the gradient by up to a quarter, or by 0.04 × 10²¹ V/m² where it is small."]}, "run_times": {"this_property": ["r²SCAN single point with electric field gradients, 2 runs (4 atoms, 800 eV cutoff): 25 s (5,488 k-points) and 46 s (12,800 k-points) on 16 vCPUs (Intel Xeon).", "r²SCAN single point (4 atoms, 2,560 k-points): 30 s on 4 vCPUs (Intel Xeon).", "Together these used 21 vCPU-minutes."]}}